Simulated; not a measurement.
{"formula": "CaYMo2O6", "space_group": "Pm", "property": "relaxed structure and formation energy", "method": {"name": "r²SCAN+U (U = 2.7 eV on Mo)", "program": "our DFT code", "known_error": "On oxides and halides with a U in our tests, it missed measured formation enthalpies by 0.03 eV per atom and volumes by 1% on average. Its competing phases and elements may have used any of our builds. Put on one zero, their energies agreed within 0.13 meV per atom in nine of ten, but about one magnetic run in fifty ended in another state."}, "notes": ["A learned potential took the relaxation's first steps, and DFT finished it. No distortion of lower symmetry was looked for, except any that an order of spins or orbitals brings, so the crystal may be unstable against one.", "The hull is built from a list of measured and predicted phases of these elements, in the same method. Most of those were relaxed by a learned potential and then loosely by DFT, which in a few left the potential's cell as it was.", "The energies of the metals with a U, and of O₂, F₂ and Cl₂, each have a shift that is fitted to measured formation enthalpies.", "A label such as Ca1 counts that element's sites, in the structure's order.", "The formation energy is relative to fcc Ca, hcp Y (ferromagnetic in r²SCAN, unlike the real metal; the moments lower that metal by about 40 meV per Y atom), Mo's fitted energy and O₂'s fitted energy.", "In r²SCAN+U, our DFT code puts Mo₂O₃, of which our lists have no measured sample, 0.2 eV per Mo below a mixture of Mo and MoO₂, with the metal at its fitted energy. VASP, whose U acts on other orbitals, puts it 0.1 eV above. So the energy of a reaction in which trivalent Mo changes its valence is unsure by a few tenths of an eV per Mo, which can bear on the energy above the hull. The U also works against Mo–Mo bonds, and removes the pairs of MoO₂'s measured structure.", "Its gap is called direct or indirect in the zone of the magnetic cell, which is twice as large as the crystal's primitive cell and folds its bands.", "The gap in r²SCAN+U may be too narrow, but a U on Mo or W can also open a gap in a crystal that is really a metal.", "r²SCAN+U can choose the wrong magnetic order, or give one to a crystal that really has none.", "With a U, an order of the d orbitals can distort a crystal far more than it really does."], "caution": "Some of these results are doubtful; see the notes after them.", "values": {"formation_energy_eV_per_atom": -2.795, "energy_above_hull_meV_per_atom": 9, "band_gap_eV": 1.25, "gap_is_direct": false, "least_direct_gap_eV": 1.29, "density_g_per_cm3": 5.65, "volume_Å3_per_atom": 12.26, "magnetic_order": "antiferromagnetic", "kind_of_order_is_decided_in_this_method": true, "net_moment_μB_per_formula_unit": 0.0, "dimensions_of_bonding": 3, "is_polar": true, "nearest_neighbours_Å": {"Mo–O": 2.0, "Y–O": 2.21, "Ca–O": 2.26}, "neighbours": {"Ca1": "8 O at 2.28 to 2.83 Å [1 more O at 3.29 Å]", "Ca2": "8 O (4 at 2.26 to 2.37 and 4 at 2.65 to 2.80 Å) [1 more O at 3.31 Å]", "Y1 and Y2": "8 O (6 at 2.21 to 2.50 and 2 at 2.85 to 2.90 Å) [1 more O at 3.36 Å]", "Mo1": "6 O at 2.10 to 2.13 Å [MoO₆ octahedron, angles 85 to 95°]", "Mo2": "6 O at 2.00 to 2.12 Å [MoO₆ octahedron, angles 84 to 94°]", "O1, O2, O3 and O4": "2 Mo at 2.10 to 2.13 Å, 1 Y at 2.21 to 2.27 Å and 1 Ca at 2.26 to 2.38 Å", "O5 and O7": "2 Mo at 2.00 to 2.12 Å (146° apart), 1 Ca at 2.35 to 2.37 Å and 2 Y (1 at 2.48 to 2.50 and 1 at 2.85 to 2.90 Å)", "O6 and O8": "2 Mo at 2.00 to 2.13 Å, 1 Y at 2.26 to 2.29 Å and 2 Ca at 2.63 to 2.83 Å"}, "shortest_distances_of_other_pairs_Å": {"Y–Mo": 3.18, "Ca–Mo": 3.2, "Ca–Y": 3.75, "Mo–Mo": 3.88}, "lowest_mixture_of_other_formulas": [{"formula": "CaMo2O4", "space_group": "Pnma", "share_of_atoms": 0.35, "formation_energy_eV_per_atom": -2.387, "structure_is_from": "the Materials Project"}, {"formula": "Y2Mo2O7", "space_group": "I4_1/a", "share_of_atoms": 0.275, "formation_energy_eV_per_atom": -2.962, "structure_is_from": "the Materials Project"}, {"formula": "CaMoO3", "space_group": "P2_1/c", "share_of_atoms": 0.25, "formation_energy_eV_per_atom": -2.637, "structure_is_from": "the Materials Project"}, {"formula": "Y2O3", "space_group": "Ia-3", "share_of_atoms": 0.125, "formation_energy_eV_per_atom": -3.96, "structure_is_from": "the Materials Project"}], "energy_above_that_mixture_meV_per_atom": 9}, "structure": {"cell": {"a": 5.418, "b": 7.955, "c": 5.687, "beta": 90.24}, "sites": [["Ca", "1a", 0, 0, 0], ["Ca", "1b", 0.4931, 0.5, 0.3889], ["Y", "1a", 0.4616, 0, 0.5109], ["Y", "1b", 0.9684, 0.5, 0.8826], ["Mo", "2c", 0.4854, 0.2487, 0.949], ["Mo", "2c", 0.9805, 0.2505, 0.4428], ["O", "1a", 0.5961, 0, 0.8878], ["O", "1a", 0.8537, 0, 0.3949], ["O", "1b", 0.0931, 0.5, 0.5018], ["O", "1b", 0.3596, 0.5, 0.9956], ["O", "2c", 0.1789, 0.1897, 0.7335], ["O", "2c", 0.2909, 0.1891, 0.2611], ["O", "2c", 0.6964, 0.3131, 0.649], ["O", "2c", 0.8063, 0.3132, 0.1453]], "relaxed_in": "r²SCAN+U (U = 2.7 eV on Mo)", "before_relaxation": {"source": "a guess, made by putting other elements into another crystal's structure, and relaxing or resizing it with learned potentials", "space_group": "Pmn2_1", "cell": {"a": 7.709, "b": 5.682, "c": 5.362}, "sites": [["Ca", "2a", 0, 0.1821, 0], ["Y", "2a", 0, 0.6796, 0.4578], ["Mo", "4b", 0.2491, 0.25, 0.4821], ["O", "2a", 0, 0.2816, 0.5761], ["O", "2a", 0, 0.786, 0.8605], ["O", "4b", 0.1948, 0.9456, 0.2954], ["O", "4b", 0.2007, 0.4569, 0.1801]]}}, "notes_on_the_results": {"notes": ["The crystal's relaxation began in space group Pmn2_1 with 20 atoms in the primitive cell, and didn't keep that symmetry.", "Through its 8 O, each Ca shares faces with 2 Mo, edges with 4 Y and 4 Mo, and corners with 4 Ca, 2 Y and 2 Mo. Through its 8 O, each Y shares faces with 2 Mo, edges with 4 Ca and 4 Mo, and corners with 2 Ca, 4 Y and 2 Mo. Through its 6 O, each Mo shares faces with 1 Ca and 1 Y, edges with 2 Ca and 2 Y, and corners with 1 Ca, 1 Y and 6 Mo (Mo–O–Mo 139 to 146°).", "Another structure of this formula, one built by analogy with a form of CaHoMo₂O₆, in space group Pc, lies 4 meV per atom below the crystal, which counts as a tie, and has nearly the same volume.", "Against the structure on which the magnetic orders were first compared, the lowest one's relaxation shifts atoms by up to 0.07 Å.", "Occupations of the d shells' natural orbitals, out of 1 for each spin, with U = 2.7 eV on Mo: Mo1, majority 0.98, 0.97, 0.96, 0.30, 0.29 and minority 0.27, 0.25, 0.13, 0.12, 0.10; Mo2, majority 0.98 × 2, 0.37, 0.33, 0.32 and minority 0.33, 0.31, 0.22, 0.17, 0.16.", "The electrons with a U may settle in several states, and this is the lowest that a search found in this cell. The orbitals with a U have less symmetry than the starting structure, and the atoms were free to follow."]}, "run_times": {"relaxation_and_ground_state": ["The learned potential PET-MAD, first guess at the structure, which DFT may not use (20 atoms): 11 s on 4 vCPUs (AMD EPYC).", "Our DFT code, r²SCAN+U single point, 10 runs (20 atoms): from 16 s (36 k-points, spin-polarised) to 69 s (72 k-points, light settings) on 4 vCPUs, summing to 4.7 min.", "Our DFT code, r²SCAN+U single point, 64 runs (spin-polarised): from 12 s (40 atoms, 12 k-points, light settings) to 4.3 min (40 atoms, 60 k-points, light settings) on 16 vCPUs, summing to 57 min.", "Our DFT code, r²SCAN+U search for the lowest filling of the orbitals, 3 runs (spin-polarised, light settings): from 49 s (40 atoms, 6 k-points) to 10 min (20 atoms, 18 k-points) on 4 vCPUs, summing to 19 min.", "Our DFT code, r²SCAN+U relaxation, 16 runs (spin-polarised): from 35 s (20 atoms, 150 k-points, 2 steps) to 15 min (40 atoms, 96 k-points, 15 steps) on 16 vCPUs, summing to 45 min.", "Our DFT code, r²SCAN+U single point, 3 runs (spin-polarised, light settings): from 26 s (20 atoms, 120 k-points) to 42 s (40 atoms, 60 k-points) on 16 vCPUs, summing to 97 s.", "Our DFT code, r²SCAN+U single point with band energies, 2 runs (40 atoms, 90 k-points, spin-polarised): 1.7 min (bands at 40 k-points) and 5.2 min (bands at 76 k-points) on 16 vCPUs (Intel Xeon).", "Together these used 31 vCPU-hours."]}}